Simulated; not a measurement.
{"formula": "TlCoFe2Cl8", "space_group": "P-1", "property": "relaxed structure and formation energy", "method": {"name": "r²SCAN+U+rVV10 (U = 2.3 eV on Co and 2.5 eV on Fe)", "program": "our DFT code", "known_error": "On oxides and halides with a U in our tests, it missed measured formation enthalpies by 0.03 eV per atom and volumes by 2% on average. Its competing phases and elements may have used any of our builds. Put on one zero, their energies agreed within 0.13 meV per atom in nine of ten, but about one magnetic run in fifty ended in another state."}, "notes": ["A learned potential took the relaxation's first steps, and DFT finished it. No distortion of lower symmetry was looked for, except any that an order of spins or orbitals brings, so the crystal may be unstable against one.", "The values with spin–orbit coupling rest on a further run, with no atom moved and the spins started along c. All the others leave it out. In our tests on six compounds, our DFT code and VASP differed by 0.01 eV per atom on average in the coupling's effect on the formation energy.", "The hull is built from a list of measured and predicted phases of these elements, in the same method. Most of those were relaxed by a learned potential and then loosely by DFT, which in a few left the potential's cell as it was.", "The energies of the metals with a U, and of O₂, F₂ and Cl₂, each have a shift that is fitted to measured formation enthalpies.", "The states at the Fermi level are averaged over about 0.1 eV.", "A label such as Cl1 counts that element's sites, in the structure's order.", "The crystal's structure is within 0.1 Å of space group C2/m.", "Through its 6 Cl, Tl shares edges with 2 Co, and corners with 6 Fe. Through its 6 Cl, Co shares edges with 2 Tl, and corners with 6 Fe. Through its 4 Cl, Fe shares corners with 3 Tl and 3 Co.", "The formation energy is relative to hcp Tl, Co's fitted energy, Fe's fitted energy and Cl₂'s fitted energy.", "Our list of phases has no other structure of this formula, so none was compared.", "r²SCAN+U+rVV10 can choose the wrong magnetic order, or give one to a crystal that really has none.", "With a U, an order of the d orbitals can distort a crystal far more than it really does."], "caution": "Some of these results are doubtful; see the notes after them.", "structure": {"cell": {"a": 6.078, "b": 6.127, "c": 8.919, "alpha": 82.49, "beta": 82.26, "gamma": 69.6}, "sites": [["Tl", "1a", 0, 0, 0], ["Co", "1b", 0, 0, 0.5], ["Fe", "2i", 0.3906, 0.3914, 0.2852], ["Cl", "2i", 0.2112, 0.724, 0.702], ["Cl", "2i", 0.2387, 0.2389, 0.503], ["Cl", "2i", 0.2741, 0.7868, 0.2974], ["Cl", "2i", 0.3192, 0.3133, 0.0646]], "relaxed_in": "r²SCAN+U+rVV10 (U = 2.3 eV on Co and 2.5 eV on Fe)", "before_relaxation": {"source": "a calculated one from the Alexandria database", "space_group": "C2/m", "cell": {"a": 10.416, "b": 7.066, "c": 9.227, "beta": 95.21}, "sites": [["Tl", "2a", 0, 0, 0], ["Co", "2c", 0, 0, 0.5], ["Fe", "4i", 0.3768, 0, 0.7046], ["Cl", "4i", 0.2304, 0, 0.5131], ["Cl", "4i", 0.306, 0, 0.9227], ["Cl", "8j", 0.0074, 0.2426, 0.6941]]}}, "values": {"formation_energy_eV_per_atom": -1.038, "energy_above_hull_meV_per_atom": 91, "band_gap_eV": 0.0, "states_at_fermi_level_per_eV_per_atom": 0.64, "unenhanced_sommerfeld_coefficient_mJ_per_K2_per_mol_of_atoms": 1.51, "density_g_per_cm3": 3.56, "volume_Å3_per_atom": 25.6, "magnetic_order": "ferrimagnetic", "kind_of_order_is_decided_in_this_method": false, "net_moment_μB_per_formula_unit": 6.0, "formation_energy_with_spin_orbit_eV_per_atom": -1.021, "band_gap_with_spin_orbit_eV": 0.0, "states_at_fermi_level_with_spin_orbit_per_eV_per_atom": 0.64, "dimensions_of_bonding": 3, "is_polar": false, "nearest_neighbours_Å": {"Fe–Cl": 2.22, "Co–Cl": 2.4, "Tl–Cl": 3.21}, "neighbours": {"Tl": "6 Cl (4 at 3.21 and 2 at 3.31 Å) [4 more Cl at 3.90 to 3.97 Å]", "Co": "6 Cl (2 at 2.40 and 4 at 2.46 Å) [CoCl₆ octahedron]", "Fe": "4 Cl (1 at 2.22, 1 at 2.27 and 2 at 2.29 Å) [FeCl₄ tetrahedron, angles 103 to 119°]", "Cl1 and Cl3": "1 Fe at 2.29 Å, 1 Co at 2.46 Å (Fe–Cl–Co 124 to 125°) and 1 Tl at 3.21 Å", "Cl2": "1 Fe at 2.27 Å and 1 Co at 2.40 Å (Fe–Cl–Co 122°)", "Cl4": "1 Fe at 2.22 Å and 1 Tl at 3.31 Å (Fe–Cl–Tl 129°)"}, "lowest_mixture_of_other_formulas": [{"formula": "TlFeCl3", "space_group": "Pnma", "share_of_atoms": 0.417, "formation_energy_eV_per_atom": -1.23, "structure_is_by_analogy": true}, {"formula": "FeCl3", "space_group": "R-3", "share_of_atoms": 0.333, "formation_energy_eV_per_atom": -1.054, "structure_is_from": "the Materials Project"}, {"formula": "CoCl2", "space_group": "R-3m", "share_of_atoms": 0.25, "formation_energy_eV_per_atom": -1.06, "structure_is_from": "the Materials Project"}], "energy_above_that_mixture_meV_per_atom": 91}, "notes_on_the_results": {"notes": ["The crystal's relaxation began in space group C2/m with 12 atoms in the primitive cell, and didn't keep that symmetry.", "The magnetic order is undecided, since the lowest states are too close to rank with confidence.", "Occupations of the d shells' natural orbitals, out of 1 for each spin, with U = 2.3 eV on Co and 2.5 eV on Fe: Co, majority 1.00 × 3, 0.99 × 2 and minority 1.00, 0.99, 0.15, 0.12, 0.04; Fe, majority 1.00 × 4, 0.99 and minority 0.62, 0.15 × 2, 0.13, 0.07.", "The electrons with a U may settle in several states, and this is the lowest that a search found in this cell. The orbitals with a U have less symmetry than the starting structure, and the atoms were free to follow.", "Its Fermi level lies about 0.2 eV above a gap of about 1.0 eV, with 1 electron between them for every 12 atoms, and about 0.2 eV below a gap of about 1.5 eV, with 1 hole between them for every 12 atoms.", "The crystal comes out as a metal with its U, which suits insulators: a U favours moments, and an order of charges or orbitals that would open a gap can be missed."]}, "run_times": {"relaxation_and_ground_state": ["The learned potential PET-OMat, first guess at the structure, which DFT may not use (12 atoms): 10 s on 4 vCPUs (Intel Xeon).", "Our DFT code, r²SCAN+U+rVV10 single point, 4 runs (12 atoms, spin-polarised): from 12 s (18 k-points, light settings) to 25 s (36 k-points) on 4 vCPUs (AMD EPYC), summing to 65 s.", "Our DFT code, r²SCAN+U+rVV10 single point, 27 runs: from 9 s (12 atoms, 32 k-points, spin-polarised) to 56 s (24 atoms, 48 k-points, spin-polarised, light settings) on 16 vCPUs (Intel Xeon), summing to 10 min.", "Our DFT code, r²SCAN+U+rVV10 search for the lowest filling of the orbitals, 3 runs (12 atoms, spin-polarised, light settings): from 45 s (12 k-points) to 7.2 min (9 k-points) on 4 vCPUs, summing to 13 min.", "Our DFT code, r²SCAN+U+rVV10 relaxation, 8 runs (spin-polarised): from 36 s (12 atoms, 144 k-points, 3 steps) to 2.5 min (24 atoms, 160 k-points, 2 steps) on 16 vCPUs, summing to 10 min.", "Our DFT code, r²SCAN+U+rVV10 single point, 2 runs (12 atoms, spin-polarised, light settings): 6.1 min (96 k-points) and 7.5 min (100 k-points) on 16 vCPUs (Intel Xeon).", "Our DFT code, r²SCAN+U+rVV10 single point with band energies, 3 runs (12 atoms, 320 k-points, spin-polarised): from 39 s (bands at 15 k-points) to 69 s (bands at 434 k-points) on 16 vCPUs (Intel Xeon), summing to 2.9 min.", "Our DFT code, r²SCAN+U+rVV10 single point with density of states (12 atoms, 75 k-points, 600-point k-mesh for the density of states, spin-polarised): 31 s on 16 vCPUs (Intel Xeon).", "Our DFT code, r²SCAN+U+rVV10+SOC single point with density of states (12 atoms, 75 k-points, 600-point k-mesh for the density of states): 4.1 min on 16 vCPUs (Intel Xeon).", "Together these used 12 vCPU-hours."]}}